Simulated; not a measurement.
{"step": "Co(CO)4* → Co(CO)3* + CO*", "covered_by": "H*, 9 in the cell, or 8.1 a nm²", "face": "CoSi₂(111)", "about": "Part of a network of reactions for the thermal atomic layer deposition of CoSi2 on itself. The slab was cut from the crystal at rev-vdW-DF2's lattice (a = 5.349 Å), and is 10.7 Å thick, with its lowest 50% of atoms held and Si outermost. In rev-vdW-DF2 it had the lowest surface energy of 18 endings of 9 low-index faces that aren't polar, each in its smallest cell, at chemical potentials midway between those of the film's equilibria with its two neighbouring solids. In rev-vdW-DF2's tests of this slab with Cl, CO and an adatom, a finer k-mesh than the energies' moved an energy of adsorption by up to 0.02 eV (1.6%), a wider cell (where the site was the same) by 0.01 eV (1.2%), and more held layers by 0.09 eV (7.5%), where the percentages are of those energies' mean size.", "method": "Plane-wave PAW DFT in our DFT code. rev-vdW-DF2 made the structures and vibrations, from starts that learned potentials proposed, and r²SCAN+rVV10, optB88-vdW and RPBE are single points on those structures. optB88-vdW is close kin to rev-vdW-DF2, so their agreement shows little. RPBE has no dispersion, so it binds large fragments too weakly, to the slab and to each other. A star marks what is adsorbed. Energies are electronic, with no zero-point energy unless they say so. PET-MAD ran with D3 dispersion. The slab is Co36Si72, with its lowest 54 atoms held, in a cell of 1.12 nm² by 27.5 Å, with a dipole correction. Its k-mesh is 2×2 shifted for structures and 3×3 shifted for energies, which are extrapolated from a Gaussian smearing of 0.2 eV. Each energy had a search for lower electronic states. rev-vdW-DF2's also tested for a magnet, and the other methods have spin only where it found one. In a bond or a structure the slab's atoms are marked (s) and the layer's (l), and z is from the slab's highest atom under the layer alone. Atoms count as bonded within 1.22 times the sum of their covalent radii plus 0.1 Å, and hollows of different stacking aren't told apart. Wavenumbers are with the slab held still, so by the reduced mass the stretch of a bond to one of its atoms is too low, by up to about half where that atom is much the lighter. The layer is held still too, so the stretch of a heavy atom's bond to one of its light atoms can be several times too low. The layer's copies are spectators, and whatever the equation names is added to them. Every structure has that same count, which stay whole on the slab but are arranged anew, and its energy is taken against the layer alone, as its own search arranged it, which needn't be the lowest way. What is added can squeeze the spectators into the rest of a small cell, which can cost more than on a wide face at this coverage. Only a metal atom that is added, bare or in a complex, may bond to spectators, and not if one of its ligands is their like. Any other bond to one counts as another species, and so as another step. Whether such a layer would form, or last at a process's temperature, isn't tested here. Each reactant and product is at its lowest found, in a cell of its own with the whole layer. But Co(CO)4* was sought by landing the free molecule, so a lower form may lie behind a barrier. A path may pass through such a form, and the values still count from the given one.", "the_layer_alone_in_rev-vdW-DF2": {"copies_by_their_bonds": {"H to 1 Co and 1 Si": 8, "H to 1 Si": 1}}, "search": "The learned potential PET-MAD began 18 scans and 40 guesses with the bonds half made, tried tops in 112 further arrangements of the spectators, and refined the lowest. DFT tried 3 of its lowest paths, and a lower one may exist. Moves between sites, of the spectators too, are taken to be faster than the step.", "known_errors": ["Against 15 barriers of small molecules on Ru, Rh, Ir and NiAl, derived from measurements (three are those of functionals that match molecular beams, one of them RPBE), the mean absolute error was 0.41 eV (46% of the mean size) in rev-vdW-DF2, 0.50 (55%) in r²SCAN+rVV10, 0.35 (39%) in optB88-vdW and 0.16 (18%) in RPBE. On average rev-vdW-DF2 put the 7 from the gas 0.56 eV (77%) too low, the 5 splittings on the surface 0.29 eV (31%) too low and the 3 recombinations 0.28 eV (22%) too high. In rev-vdW-DF2, 29 differences between them of over 0.2 eV (0.87 on average) were 58% off, and 86% had the right sign. So rev-vdW-DF2 missed our pass mark (0.2 eV and 25%, with differences under 50% off and 85% right in sign). RPBE met it. Trends between faces are barely tested. No measured case had a halogen, a precursor or a large ligand, or was on Mo or a silicide.", "In all 26 whole reactions that were checked against tabulated enthalpies (of metal halides, carbonyls and RuO₄), all four methods put the way from the gaseous precursor to the film too far uphill, by a mean 1.6 to 1.9 eV a molecule (47% to 57% of the mean size). Their spread doesn't show this error, and how it's shared among the steps is unknown.", "That check is of clean faces. Among spectators only two values were checked, water's binding among O on Ru and CO's barrier to burning among O on Rh (with 0.44 of a layer, against the measured 0.5), and the mean absolute error was 0.18 eV (20% of the mean size) in rev-vdW-DF2, 0.33 (37%) in r²SCAN+rVV10, 0.18 (21%) in optB88-vdW and 0.27 (30%) in RPBE. These are too few for a pass.", "A lower arrangement may exist. A fragment that is no step's reactant has seldom had such a start.", "Of 161 random states and tops on covered faces, a search twice as long from another seed found one lower by over 0.1 eV for 29 (18%), by 1.12 eV at most, and only a higher one for 25. It found one for 1 of the 2 that had none.", "In 14 random cases with no spin in the narrower cells, VASP's r²SCAN+rVV10 gave the saddles' heights over their two ends within 0.008 eV of this program's on average (1.0% of their mean size), and 0.04 eV at worst."], "outcome": "The top is a saddle that was converged on DFT's forces, with a negative curvature along its mode. DFT relaxations from its two sides gave the structures before and after it. Those could stop at 0.05 eV/Å, so either may be a shelf and no true minimum.", "top_above_the_reactants_eV": {"covered": {"r²SCAN+rVV10": 0.69, "optB88-vdW": 0.42, "RPBE": 0.51}}, "top_above_the_free_molecule_eV": {"covered": {"r²SCAN+rVV10": -1.38, "optB88-vdW": -1.42, "RPBE": 0.0, "signs": "too near zero to tell"}}, "entrance": "PET-MAD pressed the molecule through the layer onto the slab and lifted it off in several ways, and DFT relaxed only the highest point of the lowest one or two, with the height of its centre held and springs that keep its bonds from stretching far, which can raise it. A point whose layer then moved by over 0.8 Å is passed over, so the easiest way in may be lower. It lay 2.9 Å from the slab, and at -0.60 eV against the free molecule in rev-vdW-DF2. So no clear barrier over the gas was seen, but the potential may hide one further in.", "rates": {"about": "By transition-state theory, at kT/h over the highest in free energy of the top and the two sides, with no tunnelling, diffusion or count of equivalent paths. Where two fragments meet, a constant is per site, and is to be multiplied by both coverages. The adsorbate's atoms vibrate harmonically on a rigid slab, with imaginary modes and those under 50 cm⁻¹ raised to that, which understates the entropy of what is loosely bound. They leave out the layer's own vibrations and the entropy of its arrangements. The products apart have no energy here, so no rise to them is counted.", "°C": [200, 300, 400], "forward": {"rev-vdW-DF2_zero_point_change_to_the_top_eV": -0.03, "rev-vdW-DF2_prefactor_over_the_top_at_300_°C_per_s": "1.0e+13", "log10_rate_constant_per_s": {"rev-vdW-DF2": [7.5, 8.5, 9.2], "r²SCAN+rVV10": [5.9, 7.2, 8.1], "optB88-vdW": [8.8, 9.6, 10.1], "RPBE": [7.9, 8.8, 9.5], "range": [2.9, 2.4, 2.0], "range_without_RPBE": [2.9, 2.4, 2.0]}}, "from_the_gas": {"about": "Of an ideal gas that is trapped at every collision, and then either leaves or takes this step, on 15 sites a nm². It assumes a free way to where the path begins, which may be a ready hole in the layer, so the real chance may be orders of magnitude lower.", "collisions_per_site_and_s_at_10_Pa": [6200.0, 5600.0, 5200.0], "log10_chance_per_collision_if_the_way_in_is_free": {"rev-vdW-DF2": [0.0, 0.0, 0.0], "r²SCAN+rVV10": [0.0, 0.0, 0.0], "optB88-vdW": [0.0, 0.0, 0.0], "RPBE": [-7.0, -6.8, -6.6], "range": [7.0, 6.8, 6.6], "range_without_RPBE": [0.0, 0.0, 0.0]}}}, "in_rev-vdW-DF2": {"apart": {"Co(CO)4*": "Co to 1 Co and 1 Si; C to 1 Co and 1 Si; O to 1 Si"}, "along_the_path": {"before": {"eV_against_the_top_on_the_structures_mesh": -0.31, "parting_Co1–C8_Å": 1.98, "bonded": "Co to 1 Co and 1 Si; C to 1 Co"}, "top": {"eV_against_the_top_on_the_structures_mesh": 0.0, "parting_Co1–C8_Å": 2.43, "bonded": "Co to 1 Co and 1 Si; C to 1 Co"}, "after": {"eV_against_the_top_on_the_structures_mesh": -1.56, "parting_Co1–C8_Å": 3.85, "bonded": "Co to 1 Co and 3 Si; C to 1 Co"}}, "at_the_top": {"bonds_to_the_slab_Å": {"Co1–Si(s)": [2.23], "Co1–Co(s)": [2.8], "C8–Co(s)": [1.77]}, "own_bonds_Å": {"Co1–C2": 1.81, "C2–O3": 1.15, "Co1–C4": 1.78, "C4–O5": 1.15, "Co1–C6": 1.76, "C6–O7": 1.16, "C8–O9": 1.18}, "bader_charge_e": -0.6, "bader_charges_e": {"Co1": 0.39, "C2": 0.91, "O3": -1.11, "C4": 0.94, "O5": -1.11, "C6": 0.92, "O7": -1.12, "C8": 0.7, "O9": -1.11}, "work_function_eV": {"the_layer_alone": 4.48, "with_it": 5.05}, "wavenumbers_cm-1": "63i 37 52 63 68 76 97 105 117 148 181 337 338 378 395 421 443 454 484 495 518 528 540 1837 1962 1984 2021", "to_the_nearest_spectators_Å": ["C8–H(l) 2.80", "O7–H(l) 2.80", "C8–H(l) 2.87"], "structure_Å": "Co1 0.00 0.00 1.86; C2 1.40 -0.78 2.70; O3 2.27 -1.23 3.30; C4 -1.57 -0.13 2.68; O5 -2.59 -0.12 3.22; C6 0.33 1.67 2.30; O7 0.46 2.72 2.76; C8 -0.59 -2.31 1.39; O9 -0.66 -3.03 2.31; Co(s) -0.64 -1.70 -0.28; Si(s) -0.75 0.62 -0.14; H(l) 1.28 -4.27 0.67; H(l) -0.01 4.54 0.68; H(l) -2.61 -4.24 0.72"}}, "notes": ["On the clean face's lowest proposed path DFT found no saddle, as it only falls towards the products, so there is no top to compare."], "run_times": ["a search for a fragment's layers with the learned potential PET-MAD (134 atoms): 1,707 s on 16 vCPUs (AMD EPYC).", "anneals by molecular dynamics, and relaxations with a learned potential, and not DFT (117 atoms): 96 s on one shared H100.", "relaxations with a learned potential, and not DFT (117 atoms): 1 s on one shared H100.", "rev-vdW-DF2 relaxation of a slab in our DFT code, 5 runs (117 atoms): 57 to 112 s each on 16 vCPUs (AMD EPYC).", "rev-vdW-DF2 single point on a slab in our DFT code, with a search for lower electronic states, 4 runs (117 to 126 atoms): 31 to 708 s each on 16 vCPUs (AMD EPYC, Intel Xeon).", "a search for a fragment's poses with the learned potential PET-MAD (117 atoms): 2,709 s on 16 vCPUs (AMD EPYC).", "a search for a step's saddles with the learned potential PET-MAD, 2 runs (117 to 126 atoms): 1,729 to 3,595 s each on 16 vCPUs (AMD EPYC, Intel Xeon).", "a search for a fragment's poses among spectators with the learned potential PET-MAD (126 atoms): 1,508 s on 16 vCPUs (Intel Xeon).", "rev-vdW-DF2 search for a saddle and its ends in our DFT code, with the learned potential PET-MAD choosing the steps (126 atoms): 1,145 s on 16 vCPUs (AMD EPYC).", "r²SCAN+rVV10 single point on a slab in our DFT code, with a search for lower electronic states, 2 runs (117 to 126 atoms): 147 to 161 s each on 16 vCPUs (AMD EPYC).", "optB88-vdW single point on a slab in our DFT code, with a search for lower electronic states, 2 runs (117 to 126 atoms): 49 to 64 s each on 16 vCPUs (AMD EPYC).", "RPBE single point on a slab in our DFT code, with a search for lower electronic states, 2 runs (117 to 126 atoms): 39 to 69 s each on 16 vCPUs (AMD EPYC, Intel Xeon).", "rev-vdW-DF2 force constants of an adsorbate by finite differences in our DFT code, 2 runs (126 atoms): 451 to 970 s each on 16 vCPUs (AMD EPYC, Intel Xeon)."]}